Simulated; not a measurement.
{"formula": "TaNbIr6", "space_group": "P4/mmm", "property": "Bader charges", "method": {"name": "r²SCAN, with Bader's analysis of the density", "program": "our DFT code", "known_error": "In our tests on over 100 crystals, our DFT code's and VASP's mean charges of an element differed by 0.01 e in the median, and by about 0.3 e at most, in perchlorates, where our DFT code's match a calculation with all the electrons."}, "notes": ["A Bader charge is not an oxidation state: in a salt it's usually smaller, and in an alloy it also counts how the atoms share the space.", "Our own script averages the atoms' charges, and gives any maximum of the density on a bond between two like atoms of a non-metal or metalloid to those atoms.", "Electrons between the atoms, as in an electride, count as an atom's unless the density has a maximum there.", "The values leave out spin–orbit coupling."], "structure": {"cell": {"a": 5.513, "c": 3.9}, "sites": [["Ta", "1a", 0, 0, 0], ["Nb", "1c", 0.5, 0.5, 0], ["Ir", "2f", 0, 0.5, 0], ["Ir", "4k", 0.2501, 0.2501, 0.5]], "relaxed_in": "r²SCAN", "starting_structure": "a calculated one from the Alexandria database"}, "values": {"mean_charges_e": {"Ta": 1.79, "Nb": 1.68, "Ir": -0.58}, "mean_basin_volumes_Å3": {"Ta": 11.1, "Nb": 11.0, "Ir": 16.1}}, "ground_state": {"method": "r²SCAN", "program": "our DFT code", "energy_above_hull_meV_per_atom": 6, "magnetic_order": "none"}, "run_times": {"this_property": ["Our DFT code, r²SCAN single point with Bader charges (8 atoms, 784 k-points): 28 s on 4 vCPUs (AMD EPYC)."]}}